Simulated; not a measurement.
{"material": "amorphous SiO₂/largely crystalline HfO₂ with an oxide layer of Ce", "family": "dipole layers between amorphous silica and largely crystalline hafnia", "design": {"dopant": "Ce", "codopant": null, "share": 50}, "added_cations_1e14_per_cm2": {"Ce": 7.26}, "method": "Learned potentials made this structure. NEP89 quenched the two films, and PET-MAD relaxed them, and then, with every mass set to 25 u, melted the middle of the stack at 5000 K, held it at 3200 K for 4.5 ps, cooled it to 1400 K in 9 ps and then to 100 K, and relaxed it. r²SCAN at 500 eV (PAW, Γ point, dipole correction) then relaxed it for up to 12 steps, towards 0.12 eV/Å. Atoms tagged 0 stayed where the potentials put them, and those tagged 2 moved as one body. The undoped stacks' and crystalline oxides' values were calculated beforehand in the DFT code, with the same PAW files. A threshold shift is the vacuum step of a blank, which is the same stack with a layer of HfO₂, less this stack's.", "check_against_measurements": "This method missed its check: for six elements, differences between mean shifts were 0.32 V off, where 0.25 was allowed and predicting no change gives 0.44. That supports a large change's direction, and not its size. The other quantities are unchecked. No measured shift was compared for Ce.", "limits": "There is no silicon channel, gate metal or fixed charge, and the layer was put at the interface by hand. The potentials have no explicit long-range electrostatics. PET-MAD's energies favour large dipoles more than r²SCAN's do, so it probably exaggerates differences between layers. The slab's free faces can set its gap. The melt's height is fixed by an assumed volume for each oxide, which the added thickness mostly repeats.", "note": "This is one small glass. Its step scatters from glass to glass by 0.6 to 1.2 V, depending on the layer, so only the mean of many is a prediction. A state's shares are as the DFT code divides it among the atoms, and another division would give other shares.", "zero_of_the_shifts": "The blank only adds HfO₂ to HfO₂, which should shift nothing, yet its vacuum step lies 0.26 ± 0.05 V from that of the stack with no layer, for an unknown cause. So the zero of these shifts is unsure by about that much, and those from the blank were mostly more negative than the measured ones.", "threshold_shift_of_all_cells_V": {"mean": -0.481, "standard_error": 0.057, "cells": 124, "mean_from_the_stack_with_no_layer": -0.22}, "r2SCAN": {"vacuum_step_hafnia_less_silica_eV": -1.44, "slab_gap_eV": 1.682, "highest_filled_state_shares": {"O": 0.93, "Si": 0.02, "Hf": 0.01, "Ce": 0.04}, "lowest_empty_state_shares": {"O": 0.03, "Si": 0.0, "Hf": 0.0, "Ce": 0.97}, "threshold_shift_V": 0.386, "largest_force_left_eV_per_angstrom": 0.087, "dopants": {"Ce": {"effective_coordination_number": 4.82, "oxygen_bond_angstrom": 2.213, "share_of_its_oxygens_on_Si": 0.5, "share_of_its_oxygens_on_Hf": 0.41}}, "Si_O_Si_bridges": 39, "oxygens_on_one_Si": 18, "O_O_bonds": 0}, "structure_from_the_learned_potentials": {"cell_angstrom": [10.5, 10.5, 30.0], "elements": "O Si O O O Si Si Si Si O O Si O O Si O O Si O O O Si O O O O O Si Si Si O O O O O Si O Si O Si O O O Si Si O O O Si Si O O Si O Si O O O O O O Si O O Si O O O O O O Si Hf O O Hf O Hf O Hf O O Hf O Hf O O O O O Hf Hf Hf O O Hf O O O Hf O Hf O Hf O O O O Hf Hf Hf Hf O Hf O O O Hf O O O O O Hf O Hf O O O O Hf O O O O Hf O O O O O Hf O O O Ce O Ce O O O O O Ce O O Ce Ce O O O O O O Ce Ce Ce O", "tags": "000101101000011110101101111000110100010111000001100111101000011001010111222211211122221111112221221122221111221112222112212122111112211121222211111111111111111111111111", "positions_angstrom": [[9.705, 2.914, 5.494], [5.353, 4.503, 6.905], [2.316, 9.972, 6.019], [5.603, 4.099, 10.959], [0.91, 6.389, 7.835], [0.794, 2.728, 17.466], [8.382, 3.93, 13.529], [0.956, 6.766, 6.236], [1.78, 0.343, 12.183], [6.154, 0.969, 8.101], [7.594, 1.298, 5.933], [10.492, 2.656, 8.645], [0.578, 3.699, 7.549], [7.951, 8.628, 10.174], [1.868, 6.201, 11.831], [1.759, 7.054, 10.424], [1.845, 10.24, 10.672], [9.18, 1.547, 6.271], [8.679, 4.408, 12.021], [6.654, 5.392, 6.526], [9.276, 6.214, 10.265], [6.102, 0.249, 11.768], [1.204, 1.643, 9.023], [8.634, 0.139, 14.549], [0.507, 1.195, 15.186], [7.655, 0.488, 11.285], [9.078, 2.452, 13.731], [7.882, 5.614, 7.531], [3.874, 9.891, 6.556], [2.011, 6.292, 9.021], [8.789, 4.86, 14.784], [6.589, 6.298, 10.269], [5.508, 2.968, 6.388], [2.142, 2.802, 16.6], [10.183, 0.298, 5.922], [0.75, 9.684, 6.485], [4.953, 0.424, 5.853], [7.972, 7.091, 9.81], [9.308, 1.839, 7.87], [3.06, 8.216, 13.5], [9.862, 10.432, 10.131], [2.61, 9.818, 13.201], [0.666, 5.363, 5.413], [6.073, 1.426, 6.535], [3.725, 6.947, 6.718], [9.153, 5.271, 6.687], [5.13, 4.514, 8.526], [0.63, 5.141, 11.807], [9.796, 4.819, 10.946], [10.303, 4.247, 6.228], [4.221, 5.457, 6.261], [10.042, 3.548, 9.94], [0.816, 0.081, 9.465], [0.24, 0.535, 12.733], [6.278, 4.782, 9.669], [3.804, 10.355, 8.12], [9.062, 8.964, 12.409], [2.442, 7.147, 5.782], [4.506, 8.368, 6.481], [0.769, 9.697, 8.118], [0.193, 8.203, 6.019], [8.711, 9.768, 11.056], [5.471, 1.542, 12.483], [7.91, 7.113, 8.182], [4.909, 0.551, 9.07], [5.318, 10.249, 10.414], [7.689, 4.542, 8.753], [4.184, 1.925, 9.548], [3.37, 6.848, 8.314], [3.196, 5.242, 12.028], [6.245, 9.744, 13.056], [9.878, 1.049, 14.045], [1.024, 6.606, 24.149], [1.015, 2.604, 22.581], [1.024, 5.13, 22.765], [4.522, 1.352, 24.161], [9.822, 9.2, 20.914], [4.844, 3.997, 16.452], [2.773, 5.456, 24.581], [1.103, 2.459, 20.493], [6.626, 6.91, 19.682], [6.322, 5.308, 17.304], [6.271, 4.016, 23.055], [6.274, 0.204, 24.587], [1.02, 1.349, 24.161], [8.02, 10.383, 22.767], [6.307, 1.349, 20.31], [4.448, 1.161, 18.567], [1.184, 5.898, 20.038], [3.312, 8.102, 15.092], [2.902, 5.268, 19.163], [6.182, 5.026, 19.32], [8.022, 6.605, 24.152], [4.518, 7.853, 22.573], [1.022, 10.384, 22.759], [9.889, 5.169, 19.338], [2.77, 2.646, 24.535], [8.017, 2.606, 22.575], [9.823, 3.799, 20.92], [8.309, 4.388, 16.65], [6.274, 7.896, 24.529], [8.021, 1.354, 24.159], [4.523, 10.381, 22.772], [2.772, 4.014, 23.059], [2.81, 8.952, 20.932], [4.861, 8.958, 18.534], [2.778, 3.769, 20.849], [6.443, 7.906, 15.772], [6.271, 9.267, 23.057], [9.771, 9.27, 23.045], [9.771, 10.492, 19.215], [4.496, 2.319, 20.329], [1.788, 7.294, 13.017], [4.522, 6.6, 24.156], [2.765, 7.898, 24.526], [9.764, 2.65, 24.537], [8.017, 7.855, 22.566], [1.068, 7.867, 20.372], [8.314, 1.353, 18.667], [9.773, 5.461, 24.579], [4.521, 5.129, 22.766], [6.269, 3.771, 20.942], [9.772, 7.901, 24.516], [4.586, 7.899, 20.312], [4.518, 2.602, 22.576], [2.77, 9.267, 23.051], [2.844, 10.394, 16.551], [6.78, 3.699, 13.608], [9.848, 1.32, 20.712], [7.154, 6.756, 13.139], [7.968, 8.139, 20.443], [9.773, 0.206, 24.577], [6.272, 5.454, 24.58], [9.463, 6.799, 20.318], [4.599, 3.723, 18.773], [8.035, 2.461, 20.407], [2.767, 0.204, 24.58], [6.197, 0.228, 16.083], [8.021, 5.133, 22.764], [1.024, 7.855, 22.562], [6.269, 2.647, 24.53], [9.77, 4.018, 23.06], [6.201, 9.077, 20.981], [2.295, 4.731, 9.474], [2.479, 1.796, 12.357], [7.726, 8.572, 14.075], [9.352, 5.789, 17.574], [6.492, 1.611, 14.518], [6.727, 2.996, 16.354], [1.083, 3.794, 18.76], [4.48, 5.878, 20.239], [2.697, 1.234, 20.429], [4.364, 7.628, 12.751], [6.41, 0.219, 18.187], [0.77, 1.36, 18.448], [8.181, 9.284, 18.808], [2.819, 10.199, 18.578], [2.636, 1.288, 15.029], [2.851, 7.382, 19.071], [3.502, 5.434, 17.243], [0.79, 9.161, 18.825], [4.426, 2.481, 15.144], [8.026, 4.064, 19.065], [9.845, 3.112, 16.925], [5.438, 5.721, 12.852], [3.351, 3.336, 10.752], [4.691, 7.278, 16.464], [4.882, 5.398, 15.013]]}, "structure_after_r2SCAN": {"cell_angstrom": [10.5, 10.5, 30.0], "elements": "O Si O O O Si Si Si Si O O Si O O Si O O Si O O O Si O O O O O Si Si Si O O O O O Si O Si O Si O O O Si Si O O O Si Si O O Si O Si O O O O O O Si O O Si O O O O O O Si Hf O O Hf O Hf O Hf O O Hf O Hf O O O O O Hf Hf Hf O O Hf O O O Hf O Hf O Hf O O O O Hf Hf Hf Hf O Hf O O O Hf O O O O O Hf O Hf O O O O Hf O O O O Hf O O O O O Hf O O O Ce O Ce O O O O O Ce O O Ce Ce O O O O O O Ce Ce Ce O", "tags": "000101101000011110101101111000110100010111000001100111101000011001010111222211211122221111112221221122221111221112222112212122111112211121222211111111111111111111111111", "positions_angstrom": [[9.705, 2.914, 5.494], [5.353, 4.503, 6.905], [2.316, 9.972, 6.019], [5.603, 4.137, 10.952], [0.91, 6.389, 7.835], [1.058, 3.227, 17.286], [8.369, 4.138, 13.436], [0.956, 6.766, 6.236], [1.728, 0.438, 12.149], [6.154, 0.969, 8.101], [7.594, 1.298, 5.933], [10.492, 2.656, 8.645], [0.578, 3.699, 7.549], [7.925, 8.667, 10.18], [1.851, 6.24, 11.835], [1.763, 7.07, 10.416], [1.802, 10.264, 10.675], [9.18, 1.547, 6.271], [8.63, 4.482, 11.894], [6.654, 5.392, 6.526], [9.313, 6.279, 10.218], [6.109, 0.267, 11.783], [1.204, 1.643, 9.023], [8.771, 0.308, 14.53], [0.638, 1.56, 15.022], [7.642, 0.564, 11.25], [9.025, 2.644, 13.71], [7.882, 5.614, 7.531], [3.874, 9.891, 6.556], [2.011, 6.292, 9.021], [8.857, 5.128, 14.608], [6.595, 6.322, 10.246], [5.508, 2.968, 6.388], [2.371, 3.266, 16.37], [10.183, 0.298, 5.922], [0.75, 9.684, 6.485], [4.953, 0.424, 5.853], [7.98, 7.131, 9.8], [9.308, 1.839, 7.87], [2.958, 8.331, 13.478], [9.818, 10.512, 10.047], [2.489, 9.916, 13.19], [0.666, 5.363, 5.413], [6.073, 1.426, 6.535], [3.725, 6.947, 6.718], [9.153, 5.271, 6.687], [5.13, 4.514, 8.526], [0.611, 5.179, 11.806], [9.808, 4.873, 10.886], [10.303, 4.247, 6.228], [4.221, 5.457, 6.261], [10.067, 3.573, 9.927], [0.799, 0.096, 9.445], [0.197, 0.766, 12.626], [6.289, 4.794, 9.66], [3.804, 10.355, 8.12], [9.196, 9.095, 12.322], [2.442, 7.147, 5.782], [4.506, 8.368, 6.481], [0.769, 9.697, 8.118], [0.193, 8.203, 6.019], [8.697, 9.852, 10.992], [5.45, 1.55, 12.511], [7.91, 7.113, 8.182], [4.909, 0.551, 9.07], [5.314, 10.262, 10.429], [7.689, 4.542, 8.753], [4.195, 1.93, 9.544], [3.37, 6.848, 8.314], [3.192, 5.306, 12.026], [6.369, 9.772, 13.048], [9.933, 1.288, 13.986], [1.332, 7.181, 23.955], [1.324, 3.179, 22.387], [1.332, 5.704, 22.572], [4.83, 1.927, 23.968], [10.114, 9.746, 20.73], [5.034, 4.329, 16.349], [3.081, 6.031, 24.388], [1.379, 3.01, 20.318], [6.916, 7.444, 19.471], [6.525, 5.703, 17.112], [6.579, 4.59, 22.861], [6.582, 0.779, 24.394], [1.328, 1.924, 23.967], [8.328, 10.958, 22.573], [6.592, 1.916, 20.179], [4.73, 1.687, 18.42], [1.437, 6.434, 19.828], [3.204, 8.27, 15.07], [3.164, 5.785, 19.029], [6.453, 5.558, 19.134], [8.33, 7.18, 23.958], [4.826, 8.428, 22.38], [1.33, 10.959, 22.566], [10.156, 5.704, 19.083], [3.078, 3.221, 24.342], [8.325, 3.181, 22.382], [10.108, 4.37, 20.709], [8.48, 4.759, 16.529], [6.582, 8.47, 24.335], [8.329, 1.929, 23.966], [4.831, 10.955, 22.579], [3.08, 4.589, 22.866], [3.104, 9.514, 20.727], [5.09, 9.494, 18.389], [3.06, 4.33, 20.676], [6.601, 8.193, 15.65], [6.58, 9.842, 22.863], [10.079, 9.845, 22.852], [10.065, 11.028, 19.05], [4.769, 2.851, 20.178], [1.723, 7.344, 13.015], [4.83, 7.175, 23.963], [3.074, 8.473, 24.333], [10.072, 3.225, 24.344], [8.326, 8.43, 22.373], [1.352, 8.401, 20.18], [8.598, 1.878, 18.535], [10.081, 6.036, 24.386], [4.829, 5.704, 22.572], [6.587, 4.345, 20.762], [10.08, 8.476, 24.323], [4.872, 8.435, 20.146], [4.826, 3.177, 22.382], [3.078, 9.841, 22.858], [3.123, 10.818, 16.334], [6.776, 3.927, 13.552], [10.156, 1.866, 20.553], [7.21, 6.933, 12.985], [8.261, 8.663, 20.246], [10.081, 0.781, 24.383], [6.58, 6.029, 24.386], [9.751, 7.348, 20.045], [4.865, 4.226, 18.638], [8.334, 3.01, 20.238], [3.075, 0.779, 24.386], [6.335, 0.516, 16.062], [8.329, 5.708, 22.57], [1.332, 8.43, 22.369], [6.577, 3.222, 24.337], [10.078, 4.592, 22.867], [6.504, 9.637, 20.766], [2.281, 4.74, 9.474], [2.498, 1.866, 12.304], [7.963, 8.656, 14.021], [9.548, 6.246, 17.306], [6.627, 1.806, 14.448], [6.902, 3.313, 16.305], [1.356, 4.316, 18.551], [4.775, 6.422, 20.043], [2.966, 1.793, 20.254], [4.273, 7.802, 12.715], [6.685, 0.699, 18.116], [1.061, 1.872, 18.27], [8.495, 9.804, 18.619], [3.103, 10.734, 18.395], [2.784, 1.696, 14.81], [3.136, 7.9, 18.902], [3.714, 5.853, 17.115], [1.088, 9.697, 18.643], [4.618, 2.79, 15.047], [8.301, 4.581, 18.861], [10.096, 3.57, 16.76], [5.464, 5.938, 12.754], [3.406, 3.392, 10.714], [4.786, 7.677, 16.323], [4.987, 5.711, 14.904]]}, "run_times": ["melt and quench of 2 cells with the learned potential PET-MAD, 64 runs (168 atoms): 2,114 to 5,692 s each on 4 vCPUs (AMD EPYC, Intel Xeon).", "r²SCAN relaxation, 128 runs (168 atoms): 595 to 18,327 s each on 16 vCPUs (AMD EPYC, Intel Xeon).", "HSE06 single point, 4 runs (168 atoms): 548 to 1,435 s each on 16 vCPUs (AMD EPYC, Intel Xeon)."]}